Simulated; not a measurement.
{"formula": "GeS", "space_group": "Fddd", "property": "effective masses", "method": {"name": "r²SCAN without spin–orbit coupling or phonons, as the bare bands' conductivity masses, averaged over each edge's carriers at 300 K", "program": "The DFT code and BoltzTraP2 26.3.1", "known_error": "In our tests against HSE06 with spin–orbit coupling, r²SCAN's mean masses were 8% off for the electrons of 12 semiconductors and 13% off for the holes of nine, which were mostly too light."}, "notes": ["A carrier's mass is the harmonic mean over directions.", "The distance to the next band is the least at one k-point, among the states within 0.1 eV of the edge.", "Coordinates of k are in the reciprocal axes of the conventional cell."], "values": {"electron_mass_mₑ": 0.35, "electron_masses_by_direction_mₑ": {"along a": 0.22, "along b": 0.3, "along c": 1.4}, "electron_density_of_states_mass_mₑ": 2.4, "effective_density_of_conduction_states_at_300_K_per_cm3": 9.3e+19, "conduction_bottom_at": "near k = (0.39, 0.64, 0.01)", "distance_to_the_next_conduction_band_eV": 0.0, "hole_mass_mₑ": 0.34, "hole_masses_by_direction_mₑ": {"along c": 0.15, "along a": 0.91, "along b": 0.98}, "hole_density_of_states_mass_mₑ": 0.91, "effective_density_of_valence_states_at_300_K_per_cm3": 2.2e+19, "valence_top_at": "near k = (0, 0.8, 0)", "distance_to_the_next_valence_band_eV": 0.06}, "measured": ["Measured on GeS (orthorhombic layered, Pnma): hole mass 1.59 m_e (along b, 77 K, ARPES).", "Measured on GeS (orthorhombic layered, Pnma): hole mass 2.44 m_e (along c, 77 K, ARPES)."], "structure": {"origin_choice": 2, "cell": {"a": 7.25, "b": 8.664, "c": 10.967}, "sites": [["Ge", "16e", 0.3596, 0.125, 0.125], ["S", "16f", 0.125, 0.3263, 0.125]], "relaxed_in": "r²SCAN", "starting_structure": "a calculated one from the Alexandria database"}, "ground_state": {"method": "r²SCAN", "program": "dft", "energy_above_hull_meV_per_atom": 139, "magnetic_order": "none"}, "notes_on_the_results": {"notes": ["The remaining notes are on the crystal's structure and ground state.", "Another structure of this formula, a measured one (COD 2107064) in space group Pnma, whose strongest bonds, judged by their lengths, form layers, lies 95 meV per atom below the crystal.", "At its size, the gap in r²SCAN is typically 20 to 40% too narrow, by our tests, and can be under half the real one."]}, "run_times": {"this_property": ["r²SCAN single point with band energies, 2 runs (8 atoms, 144 k-points): 9 s (bands at 2 k-points) and 10 s (bands at 62 k-points) on 4 vCPUs (AMD EPYC).", "r²SCAN single point with band energies, 5 runs (8 atoms, 144 k-points): from 7 s (bands at 264 k-points) to 10 s (bands at 320 k-points) on 16 vCPUs (AMD EPYC), summing to 43 s.", "BoltzTraP2, band interpolation and Boltzmann transport (8 atoms, 5 bands, 804 irreducible k-points): 35 s on 4 vCPUs (AMD EPYC).", "Together these used 15 vCPU-minutes."]}}